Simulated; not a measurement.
{"formula": "AgNiF6", "space_group": "R-3", "property": "a calculation that gave no result", "of": {"calculation": "the phonons' Boltzmann equation", "settings": {"functional": "r2SCAN+U", "temperature": 300, "grain": 100}}, "method": {"name": "the phonons' Boltzmann equation, for the crystal as relaxed in r²SCAN+U (U = 2.4 eV on Ni)", "program": "dft"}, "notes": ["The remaining notes are on the crystal's structure and ground state.", "r²SCAN+U can choose the wrong magnetic order, or give one to a crystal that really has none."], "caution": "The crystal's structure or ground state is in some doubt; see the notes after the results.", "structure": {"cell": {"a": 4.978, "c": 13.707}, "sites": [["Ag", "3a", 0, 0, 0], ["Ni", "3b", 0, 0, 0.5], ["F", "18f", 0.0247, 0.3693, 0.2453]], "relaxed_in": "r²SCAN+U (U = 2.4 eV on Ni)", "starting_structure": "a calculated one from the Alexandria database"}, "ground_state": {"method": "r²SCAN+U", "program": "dft", "energy_above_hull_meV_per_atom": 26, "magnetic_order": "ferrimagnetic", "kind_of_order_is_decided_in_this_method": false}, "notes_on_the_results": {"notes": ["The conductivity isn't settled, since in 2 of the first 2 pairs of displaced supercells the electrons settled with other magnetic moments than the crystal's at rest.", "The remaining notes are on the crystal's structure and ground state.", "The magnetic order is undecided, since the states that were compared may fill their orbitals differently.", "In its magnetic order, a distortion shifts atoms by up to 0.06 Å, which is averaged out in the structure that is given.", "The crystal has moments on Ag, which has no U, and in our tests on such compounds the gap in r²SCAN+U was typically a third of HSE06's."]}, "run_times": {"this_calculation": ["Drawing of randomly displaced supercells: 3 s on 4 vCPUs (AMD EPYC).", "r²SCAN+U single point, 4 runs (spin-polarised): from 3.3 min (96 atoms, 18 k-points) to 8.5 min (160 atoms, 9 k-points) on 16 vCPUs (Intel Xeon), summing to 22 min.", "Together these used 5.8 vCPU-hours."]}}